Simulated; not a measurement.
{"formula": "Al5As2PSe3", "space_group": "Pmm2", "property": "elastic stiffness", "method": {"name": "r²SCAN, from the stresses under strains of about 1% with the atoms relaxed, at 0 K", "program": "dft", "known_error": "In our tests of r²SCAN on semiconductors and insulators without moments, the bulk modulus was typically 6% from the measured one (167 crystals), and the shear modulus 4%, mostly too high (57)."}, "notes": ["The constants are the independent ones, in Voigt's notation, with x along a and y in the plane of a and b.", "The first three moduli are a polycrystal's, as Hill's means of Reuss's and Voigt's bounds, and they give the sound speeds and the Debye temperature. The hydrostatic bulk modulus is a single crystal's, in the limit of zero pressure. The minimum conductivity is Cahill's estimate of what vibrations alone would carry in the same solid fully disordered, at high temperature, and isn't the crystal's.", "An elastically stable crystal can still have unstable vibrations.", "The remaining notes are on the crystal's structure and ground state.", "The gap in r²SCAN is typically 20 to 30% too narrow, by our tests."], "values": {"bulk_modulus_GPa": 54.4, "shear_modulus_GPa": 31.6, "young_modulus_GPa": 79.4, "poisson_ratio": 0.26, "elastically_stable": true, "elastic_constants_GPa": {"C11": 122, "C12": 14.2, "C13": 37.6, "C22": 111, "C23": 35.6, "C33": 82.5, "C44": 35.4, "C55": 44.4, "C66": 15.9}, "density_g_per_cm3": 3.54, "hydrostatic_bulk_modulus_GPa": 54.2, "bulk_modulus_bounds_GPa": [54.2, 54.5], "shear_modulus_bounds_GPa": [28.9, 34.4], "universal_anisotropy_index": 0.96, "bulk_over_shear_modulus": 1.72, "young_moduli_along_x_y_z_GPa": [105, 95.4, 62.0], "linear_compressibilities_along_x_y_z_per_TPa": [5.29, 6.07, 7.09], "longitudinal_sound_speed_km_per_s": 5.22, "transverse_sound_speed_km_per_s": 2.99, "mean_sound_speed_km_per_s": 3.32, "debye_temperature_K": 345, "minimum_lattice_thermal_conductivity_W_per_m_K": 0.76}, "structure": {"cell": {"a": 3.923, "b": 11.793, "c": 5.609}, "sites": [["Al", "1a", 0, 0, 0], ["Al", "2g", 0, 0.3412, 0.0043], ["Al", "2h", 0.5, 0.1637, 0.5115], ["As", "2g", 0, 0.1695, 0.2539], ["P", "1c", 0.5, 0, 0.7572], ["Se", "1b", 0, 0.5, 0.2478], ["Se", "2h", 0.5, 0.3379, 0.7401]], "relaxed_in": "r²SCAN", "starting_structure": "a calculated one, made by putting other elements into a structure from the Materials Project or the Crystallography Open Database and relaxing it with the learned potential PET-OMat"}, "ground_state": {"method": "r²SCAN", "program": "dft", "energy_above_hull_meV_per_atom": 6, "magnetic_order": "none"}, "run_times": {"this_property": ["r²SCAN relaxation in a fixed cell for the elastic constants, 6 runs (11 atoms, 72 k-points): from 16 s to 26 s (both of those: 5 steps) on 16 vCPUs (AMD EPYC), summing to 1.9 min.", "r²SCAN relaxation in a fixed cell for the elastic constants (11 atoms, 72 k-points, 3 steps): 32 s on 4 vCPUs (AMD EPYC).", "Together these used 33 vCPU-minutes."]}}